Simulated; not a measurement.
{"formula": "TiICl3", "space_group": "P2_1/m", "property": "effective masses", "method": {"name": "r²SCAN+rVV10 without spin–orbit coupling or phonons, as the bare bands' conductivity masses, averaged over each edge's carriers at 300 K", "program": "The DFT code and BoltzTraP2 26.3.1", "known_error": "We have no test on crystals of molecules or on bands as narrow as its electrons', whose masses depend strongly on the functional, and whose real carriers often hop as small polarons."}, "notes": ["A carrier's mass is the harmonic mean over directions.", "The distance to the next band is the least at one k-point, among the states within 0.1 eV of the edge.", "Spin–orbit coupling on its heavy atoms can change the masses markedly.", "Values are capped at 50 mₑ. A heavier mass is only rough, and the interpolation's noise can make it far too light.", "Coordinates of k are in the reciprocal axes of the conventional cell.", "The remaining notes are on the crystal's structure and ground state.", "In a crystal of molecules, the gap in r²SCAN+rVV10 was typically 35 to 45% narrower than by G₀W₀ in our tests."], "caution": "The crystal's structure or ground state is in some doubt; see the notes after the results.", "values": {"electron_mass_mₑ": 5.5, "electron_masses_by_direction_mₑ": {"at 8° from c": 3.8, "along b": 6.6, "at 8° from the normal to the bc plane": 7.5}, "electron_density_of_states_mass_mₑ": 5.3, "effective_density_of_conduction_states_at_300_K_per_cm3": 3.1e+20, "conduction_bottom_at": "Γ", "distance_to_the_next_conduction_band_eV": 0.0, "hole_mass_mₑ": 1.3, "hole_masses_by_direction_mₑ": {"along b": 0.45, "at 16° from a": 11, "at 16° from the normal to the ab plane": "over 50"}, "hole_density_of_states_mass_mₑ": 3.9, "effective_density_of_valence_states_at_300_K_per_cm3": 1.9e+20, "valence_top_at": "zone-boundary point k = (0.5, 0, 0.5)", "distance_to_the_next_valence_band_eV": 0.55}, "structure": {"cell": {"a": 5.443, "b": 7.984, "c": 7.671, "beta": 89.33}, "sites": [["Ti", "2e", 0.2402, 0.25, 0.2362], ["I", "2e", 0.4882, 0.25, 0.5134], ["Cl", "2e", 0.4878, 0.25, 0.011], ["Cl", "4f", 0.0162, 0.0238, 0.2363]], "relaxed_in": "r²SCAN+rVV10", "starting_structure": "a calculated one from the Alexandria database"}, "ground_state": {"method": "r²SCAN+rVV10", "program": "dft", "energy_above_hull_meV_per_atom": 23, "magnetic_order": "none"}, "notes_on_the_results": {"notes": ["Holes, whose edge lies at the zone-boundary point k = (0.5, 0, 0.5): 0.45 mₑ along b, 10.7 at 16° from a and 50 at 16° from the normal to the ab plane, with a harmonic mean of 1.29. Their density-of-states mass, with all bands and valleys, is 3.92 mₑ. At the edge's own wavevector, the next band lies 0.81 eV lower. Among the states within 0.1 eV of the edge, that vertical distance falls to about 0.55 eV.", "The remaining notes are on the crystal's structure and ground state.", "The crystal's relaxation moved far from the starting structure."]}, "run_times": {"this_property": ["r²SCAN+rVV10 single point with band energies, 6 runs (10 atoms, 24 k-points): from 7 s (bands at 53 k-points) to 24 s (bands at 320 k-points) on 16 vCPUs (Intel Xeon), summing to 86 s.", "BoltzTraP2, band interpolation and Boltzmann transport (10 atoms, 5 bands, 811 irreducible k-points): 27 s on 4 vCPUs (AMD EPYC).", "Together these used 25 vCPU-minutes."]}}